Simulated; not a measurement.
{"formula": "Fe3Ni4Pt4", "space_group": "Immm", "property": "Bader charges", "method": {"name": "r²SCAN, with Bader's analysis of the density", "program": "our DFT code", "known_error": "In our tests on over 100 crystals, our DFT code's and VASP's mean charges of an element differed by 0.01 e in the median, and by about 0.3 e at most, in perchlorates, where our DFT code's match a calculation with all the electrons."}, "notes": ["Sites are numbered by element in the order of the structure's list, and are given only where an element's atoms differ by 0.05 e or more.", "A Bader charge is not an oxidation state: in a salt it's usually smaller, and in an alloy it also counts how the atoms share the space.", "Our own script averages the atoms' charges, and gives any maximum of the density on a bond between two like atoms of a non-metal or metalloid to those atoms.", "Electrons between the atoms, as in an electride, count as an atom's unless the density has a maximum there.", "The values leave out spin–orbit coupling.", "The remaining notes are on the crystal's structure and ground state.", "r²SCAN puts the magnetic metals Cr, Fe and Co too low in energy beside many of their compounds, so one that has been made can seem unstable, most of all where that element is among its competing phases.", "r²SCAN can give a metal moments that are too large, or that the real one lacks, and can choose the wrong order."], "structure": {"cell": {"a": 2.697, "b": 3.549, "c": 29.612}, "sites": [["Fe", "2a", 0, 0, 0], ["Fe", "4i", 0, 0, 0.3643], ["Ni", "4i", 0, 0, 0.0954], ["Ni", "4i", 0, 0, 0.2697], ["Pt", "4i", 0, 0, 0.1834], ["Pt", "4i", 0, 0, 0.4519]], "relaxed_in": "r²SCAN", "starting_structure": "a calculated one from the Alexandria database"}, "values": {"mean_charges_e": {"Fe": 0.75, "Ni": 0.16, "Pt": -0.72}, "charges_of_unlike_sites_e": {"Fe1": 0.84, "Fe2": 0.71, "Ni1": 0.07, "Ni2": 0.24}, "mean_basin_volumes_Å3": {"Fe": 9.9, "Ni": 10.7, "Pt": 17.3}}, "ground_state": {"method": "r²SCAN", "program": "our DFT code", "energy_above_hull_meV_per_atom": 55, "magnetic_order": "ferromagnetic"}, "run_times": {"this_property": ["Our DFT code, r²SCAN single point with Bader charges (11 atoms, 648 k-points, spin-polarised): 86 s on 16 vCPUs (AMD EPYC)."]}}